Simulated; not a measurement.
{"formula": "BaSnF4", "space_group": "Amm2", "property": "band gap under pressure", "method": {"name": "r²SCAN, from cells of slightly less and more volume with the shape and atoms relaxed, at 0 K", "program": "dft", "known_error": "In our tests of r²SCAN on nine mostly stiff crystals without moments, the gap's dE/d ln V was on average 1.0 eV from the measured one and its dE/dP 7 meV per GPa, though a soft crystal's error per GPa can be many times that."}, "notes": ["The slopes leave out spin–orbit coupling, which can change them.", "The remaining notes are on the crystal's structure and ground state.", "The gap of a halide in r²SCAN is typically 25 to 35% too narrow, by our tests."], "caution": "Some of these results are doubtful; see the notes after them.", "values": {"gap_slope_with_pressure_meV_per_GPa": -83.4, "gap_slope_with_log_volume_eV": 3.44, "least_direct_gap_slope_with_log_volume_eV": null, "hydrostatic_bulk_modulus_GPa": 41.2}, "structure": {"cell": {"a": 5.755, "b": 6.34, "c": 6.282}, "sites": [["Ba", "2a", 0, 0, 0], ["Sn", "2b", 0.5, 0, 0.4591], ["F", "8f", 0.2573, 0.2108, 0.2873]], "relaxed_in": "r²SCAN", "starting_structure": "a calculated one from the Alexandria database"}, "ground_state": {"method": "r²SCAN", "program": "dft", "energy_above_hull_meV_per_atom": 79, "band_gap_eV": 3.51, "band_gap_with_spin_orbit_eV": 3.5, "magnetic_order": "none"}, "notes_on_the_results": {"notes": ["With 2% less and more volume (steps of 0.02 in ln V), and the shape and atoms relaxed, the pressure changes by +0.86 and −0.79 GPa, which is a bulk modulus of 41.2 GPa. Each 1% of volume changes a by 0.28%, b by 0.06% and c by 0.66%.", "The r²SCAN gap changes by −70 meV when squeezed and by +68 meV when stretched, so dE/d ln V is 3.44 eV and dE/dP is −83.4 meV per GPa.", "The least direct gap changes by +5 meV when squeezed and by −21 meV when stretched. Those make no single slope. The squeezed side alone gives a dE/d ln V of −0.26 eV and the stretched side −1.06, and neither counts as a result.", "The remaining notes are on the crystal's structure and ground state.", "The crystal lies 79 meV per atom above another structure of this formula, one from the Materials Project in space group P4/nmm."]}, "run_times": {"this_property": ["r²SCAN relaxation in a fixed cell, 8 runs (6 atoms, 360 k-points): from 12 s (1 step) to 48 s (4 steps) on 4 vCPUs (Intel Xeon), summing to 4.0 min.", "r²SCAN single point with band energies, 3 runs (6 atoms, bands at 60 k-points): from 10 s to 15 s (both of those: 72 k-points) on 4 vCPUs (Intel Xeon), summing to 40 s.", "Together these used 19 vCPU-minutes."]}}